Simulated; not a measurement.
{"formula": "MgCoH3", "space_group": "Pm-3m", "property": "effective masses", "method": {"name": "r²SCAN without spin–orbit coupling or phonons, as the bare bands' conductivity masses, averaged over each edge's carriers at 300 K", "program": "The DFT code and BoltzTraP2 26.3.1", "known_error": "We have no test on magnets, whose masses depend strongly on the functional."}, "notes": ["The distance to the next band is the least at one k-point, among the states within 0.1 eV of the edge.", "The moments are held in their order, which a real crystal may have lost at 300 K. Another order, even of nearly the same energy, can halve or double a heavy mass.", "The remaining notes are on the crystal's structure and ground state.", "r²SCAN can choose the wrong magnetic order, or give one to a crystal that really has none.", "r²SCAN puts the magnetic metals Cr, Fe and Co too low in energy beside many of their compounds, so this crystal's energy above the hull may be too high."], "caution": "Some of these results are doubtful; see the notes after them.", "values": {"electron_mass_mₑ": 1.5, "electron_density_of_states_mass_mₑ": 5.2, "effective_density_of_conduction_states_at_300_K_per_cm3": 3e+20, "distance_to_the_next_conduction_band_of_its_spin_eV": 1.86, "hole_mass_mₑ": 0.91, "hole_density_of_states_mass_mₑ": 6.9, "effective_density_of_valence_states_at_300_K_per_cm3": 4.6e+20, "distance_to_the_next_valence_band_of_its_spin_eV": 0.0}, "structure": {"cell": {"a": 3.302}, "sites": [["Mg", "1a", 0, 0, 0], ["Co", "1b", 0.5, 0.5, 0.5], ["H", "3c", 0, 0.5, 0.5]], "relaxed_in": "r²SCAN", "starting_structure": "a calculated one from the Alexandria database"}, "ground_state": {"method": "r²SCAN", "program": "dft", "energy_above_hull_meV_per_atom": 44, "magnetic_order": "antiferromagnetic"}, "notes_on_the_results": {"notes": ["Two bands of one spin meet at the valence top, to within 5 meV.", "The gap of these bands, 1.24 eV, is well under HSE06's, 3.44, but HSE06 can overstate the gaps of such compounds, so either may be the nearer.", "The magnetic cell is twice as large as the crystal's primitive cell. That folds the bands, so the next band can be the same one, brought from another wavevector.", "The remaining notes are on the crystal's structure and ground state.", "Without a U, the gap in r²SCAN of a compound with moments on an open d shell can be several times too narrow."]}, "run_times": {"this_property": ["r²SCAN single point with band energies, 3 runs (10 atoms, 8×8×8 k-mesh, spin-polarised): from 6 s (bands at 1 k-point) to 13 s (bands at 114 k-points) on 4 vCPUs (Intel Xeon), summing to 27 s.", "r²SCAN single point with band energies, 4 runs (10 atoms, 8×8×8 k-mesh, spin-polarised): from 5 s (bands at 247 k-points) to 9 s (bands at 190 k-points) on 16 vCPUs (Intel Xeon), summing to 29 s.", "BoltzTraP2, band interpolation and Boltzmann transport (10 atoms, 6 bands, 546 irreducible k-points): 36 s on 4 vCPUs (Intel Xeon).", "Together these used 12 vCPU-minutes."]}}